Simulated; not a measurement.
{"material": "amorphous SiO₂/largely crystalline HfO₂ with an oxide layer of 75% Mo and 25% Te", "family": "dipole layers between amorphous silica and largely crystalline hafnia", "design": {"dopant": "Te", "codopant": "Mo", "share": 75}, "added_cations_1e14_per_cm2": {"Mo": 5.44, "Te": 1.81}, "method": "Learned potentials made this structure. NEP89 quenched the two films, and PET-MAD relaxed them, and then, with every mass set to 25 u, melted the middle of the stack at 5000 K, held it at 3200 K for 4.5 ps, cooled it to 1400 K in 9 ps and then to 100 K, and relaxed it. r²SCAN at 500 eV (PAW, Γ point, dipole correction) then relaxed it for up to 12 steps, towards 0.12 eV/Å. Atoms tagged 0 stayed where the potentials put them, and those tagged 2 moved as one body. The undoped stacks' and crystalline oxides' values were calculated beforehand in the DFT code, with the same PAW files. A threshold shift is the vacuum step of a blank, which is the same stack with a layer of HfO₂, less this stack's.", "check_against_measurements": "This method missed its check: for six elements, differences between mean shifts were 0.32 V off, where 0.25 was allowed and predicting no change gives 0.44. That supports a large change's direction, and not its size. The other quantities are unchecked. No measured shift was compared for Mo. No measured shift was compared for Te.", "limits": "There is no silicon channel, gate metal or fixed charge, and the layer was put at the interface by hand. The potentials have no explicit long-range electrostatics. PET-MAD's energies favour large dipoles more than r²SCAN's do, so it probably exaggerates differences between layers. The slab's free faces can set its gap. The melt's height is fixed by an assumed volume for each oxide, which the added thickness mostly repeats.", "note": "This is one small glass. Its step scatters from glass to glass by 0.6 to 1.2 V, depending on the layer, so only the mean of many is a prediction. A state's shares are as the DFT code divides it among the atoms, and another division would give other shares.", "zero_of_the_shifts": "The blank only adds HfO₂ to HfO₂, which should shift nothing, yet its vacuum step lies 0.26 ± 0.05 V from that of the stack with no layer, for an unknown cause. So the zero of these shifts is unsure by about that much, and those from the blank were mostly more negative than the measured ones.", "threshold_shift_of_all_cells_V": {"mean": -0.479, "standard_error": 0.072, "cells": 123, "mean_from_the_stack_with_no_layer": -0.195}, "r2SCAN": {"vacuum_step_hafnia_less_silica_eV": -1.391, "slab_gap_eV": 2.557, "highest_filled_state_shares": {"O": 0.75, "Si": 0.02, "Hf": 0.01, "Mo": 0.05, "Te": 0.17}, "lowest_empty_state_shares": {"O": 0.39, "Si": 0.0, "Hf": 0.04, "Mo": 0.57, "Te": 0.0}, "threshold_shift_V": 0.844, "largest_force_left_eV_per_angstrom": 0.068, "dopants": {"Mo": {"effective_coordination_number": 4.18, "oxygen_bond_angstrom": 1.801, "share_of_its_oxygens_on_Si": 0.3, "share_of_its_oxygens_on_Hf": 0.44}, "Te": {"effective_coordination_number": 3.1, "oxygen_bond_angstrom": 1.898, "share_of_its_oxygens_on_Si": 0.83, "share_of_its_oxygens_on_Hf": 0.17}}, "Si_O_Si_bridges": 39, "oxygens_on_one_Si": 18, "O_O_bonds": 0}, "structure_from_the_learned_potentials": {"cell_angstrom": [10.5, 10.5, 31.0], "elements": "O O Si Si O O O O O Si O O O Si Si Si O O Si O Si O O Si O Si O Si O O O O O O O Si Si O Si O Si Si Si O O O Si Si O Si O O O O Si O O Si O O O O O O Si O O O O O Si O Hf O O O O Hf Hf Hf O O O O O Hf O Hf O Hf O O O O Hf Hf O O Hf O O O Hf Hf Hf O O O O Hf O O Hf O O Hf Hf O O O O O O O O Hf O Hf O O O O Hf O O O Hf Hf O Hf O O Hf O O Mo O Mo Te O O O O O O O Mo O O Mo O O O Te O O O Mo O O Mo O O O", "tags": "010111000101001111101011001110110110000000100001010000011011101101010011221212221111212121112222121211121222112221121122122111121112122122211212111111111111111111111111111111", "positions_angstrom": [[4.548, 9.423, 6.476], [9.906, 3.459, 9.529], [1.286, 8.733, 9.085], [0.591, 2.451, 9.959], [8.525, 3.314, 14.989], [4.051, 1.872, 11.194], [8.358, 1.677, 8.647], [8.595, 7.397, 7.94], [8.01, 4.345, 7.752], [4.307, 5.902, 10.418], [7.079, 8.586, 5.987], [0.141, 1.386, 11.092], [4.397, 6.359, 8.863], [4.321, 5.8, 7.367], [7.629, 7.055, 20.867], [1.721, 1.2, 14.03], [8.928, 7.948, 10.653], [5.734, 6.97, 14.106], [5.423, 6.375, 15.649], [0.946, 1.65, 8.629], [9.391, 7.123, 9.291], [2.76, 8.645, 8.398], [6.052, 1.215, 9.904], [2.759, 3.944, 14.199], [8.089, 6.135, 5.76], [7.242, 4.876, 6.407], [7.014, 8.664, 12.532], [3.551, 2.827, 10.007], [2.755, 0.692, 15.18], [6.336, 0.711, 5.505], [2.786, 6.511, 10.886], [3.85, 5.997, 15.703], [6.229, 2.314, 7.544], [9.124, 4.791, 19.651], [2.138, 2.645, 13.469], [0.662, 1.818, 7.018], [0.393, 9.435, 6.411], [3.767, 2.085, 8.478], [6.037, 2.273, 5.946], [2.039, 2.406, 6.442], [8.977, 3.139, 8.215], [6.831, 1.205, 8.544], [0.461, 10.413, 11.674], [0.237, 0.528, 6.112], [6.647, 10.227, 7.924], [4.456, 2.57, 5.806], [3.451, 2.866, 7.061], [8.056, 9.939, 12.719], [1.895, 8.942, 5.969], [9.019, 6.51, 11.487], [9.952, 2.892, 6.933], [6.951, 3.549, 5.435], [3.434, 4.455, 7.343], [9.718, 8.455, 5.817], [8.378, 7.651, 6.352], [4.289, 4.291, 10.297], [1.98, 3.202, 10.305], [3.227, 8.516, 6.824], [7.542, 0.662, 11.841], [7.81, 6.235, 12.498], [1.56, 0.092, 12.864], [3.613, 6.975, 6.496], [1.653, 0.09, 18.04], [5.376, 6.61, 11.461], [6.135, 9.835, 6.426], [9.041, 5.706, 10.06], [0.512, 7.299, 9.262], [0.008, 6.28, 12.233], [0.296, 9.447, 8.024], [5.799, 5.492, 6.801], [6.432, 7.144, 12.666], [1.21, 9.452, 10.553], [1.412, 0.06, 24.036], [5.247, 8.814, 23.556], [9.004, 6.752, 21.722], [0.044, 0.063, 25.508], [1.096, 7.067, 21.897], [9.25, 1.809, 25.136], [1.412, 7.06, 24.034], [9.25, 8.808, 25.138], [4.395, 4.041, 17.479], [3.453, 8.781, 19.679], [8.756, 0.923, 16.707], [3.71, 5.276, 19.92], [5.292, 7.062, 25.514], [5.032, 5.315, 21.389], [8.104, 0.059, 25.564], [2.391, 6.995, 20.121], [2.524, 1.81, 23.752], [10.312, 5.172, 21.48], [5.974, 9.57, 15.823], [7.151, 10.034, 17.992], [0.045, 7.062, 25.509], [8.104, 3.56, 25.563], [3.997, 8.808, 25.139], [6.661, 7.06, 24.041], [5.758, 7.268, 16.953], [10.497, 5.315, 23.551], [2.123, 10.438, 20.067], [7.772, 1.81, 23.752], [6.778, 3.512, 18.718], [1.045, 10.446, 21.873], [5.139, 2.134, 18.053], [1.412, 3.56, 24.035], [4.809, 8.903, 21.428], [8.104, 7.059, 25.565], [5.293, 0.061, 25.513], [7.773, 5.311, 23.751], [3.435, 8.626, 16.746], [4.946, 1.813, 21.375], [7.775, 8.809, 23.752], [5.293, 3.561, 25.515], [3.996, 5.309, 25.141], [0.289, 1.446, 14.761], [1.143, 3.55, 21.936], [3.997, 1.808, 25.141], [7.458, 10.375, 20.043], [3.873, 7.078, 21.614], [10.498, 8.814, 23.552], [5.246, 5.314, 23.557], [5.928, 8.923, 19.797], [0.044, 3.561, 25.507], [2.852, 3.56, 25.563], [9.103, 10.48, 21.329], [4.325, 3.73, 14.325], [10.167, 1.76, 21.451], [6.444, 3.525, 21.575], [6.662, 0.059, 24.041], [6.341, 0.024, 21.867], [8.592, 1.953, 19.93], [0.928, 8.707, 19.935], [2.852, 0.059, 25.563], [5.242, 9.029, 17.815], [10.497, 1.814, 23.55], [2.526, 8.81, 23.748], [3.906, 3.574, 21.754], [9.248, 5.309, 25.137], [6.661, 3.56, 24.041], [5.246, 1.815, 23.557], [2.377, 3.595, 20.241], [3.714, 0.165, 21.442], [2.851, 7.059, 25.562], [10.152, 8.683, 21.451], [2.524, 5.31, 23.75], [6.475, 3.313, 11.905], [7.848, 3.665, 20.088], [4.371, 0.371, 17.642], [9.594, 2.288, 15.903], [6.207, 3.367, 14.732], [10.23, 3.226, 17.137], [1.169, 5.321, 20.065], [1.13, 1.806, 20.091], [5.478, 1.275, 13.396], [3.739, 2.187, 19.628], [0.976, 9.158, 15.756], [1.974, 4.266, 15.581], [2.892, 4.948, 17.141], [9.092, 3.525, 21.791], [2.451, 6.452, 18.011], [2.286, 9.926, 16.506], [6.055, 1.339, 19.733], [6.42, 7.356, 21.941], [6.039, 2.245, 16.22], [1.828, 6.78, 12.493], [6.359, 5.02, 15.709], [9.648, 9.725, 12.329], [6.864, 5.729, 20.264], [5.913, 1.714, 11.77], [8.462, 8.379, 16.185], [1.986, 3.823, 18.177], [7.684, 9.86, 16.073], [8.33, 8.38, 20.184], [8.095, 10.356, 14.298], [2.39, 5.131, 13.099]]}, "structure_after_r2SCAN": {"cell_angstrom": [10.5, 10.5, 31.0], "elements": "O O Si Si O O O O O Si O O O Si Si Si O O Si O Si O O Si O Si O Si O O O O O O O Si Si O Si O Si Si Si O O O Si Si O Si O O O O Si O O Si O O O O O O Si O O O O O Si O Hf O O O O Hf Hf Hf O O O O O Hf O Hf O Hf O O O O Hf Hf O O Hf O O O Hf Hf Hf O O O O Hf O O Hf O O Hf Hf O O O O O O O O Hf O Hf O O O O Hf O O O Hf Hf O Hf O O Hf O O Mo O Mo Te O O O O O O O Mo O O Mo O O O Te O O O Mo O O Mo O O O", "tags": "010111000101001111101011001110110110000000100001010000011011101101010011221212221111212121112222121211121222112221121122122111121112122122211212111111111111111111111111111111", "positions_angstrom": [[4.548, 9.423, 6.476], [9.897, 3.421, 9.542], [1.286, 8.733, 9.085], [0.588, 2.424, 9.975], [8.472, 2.971, 14.98], [3.98, 1.802, 11.175], [8.358, 1.677, 8.647], [8.595, 7.397, 7.94], [8.01, 4.345, 7.752], [4.317, 5.85, 10.405], [7.079, 8.586, 5.987], [0.159, 1.351, 11.112], [4.397, 6.359, 8.863], [4.321, 5.8, 7.367], [7.291, 6.573, 20.793], [1.725, 1.003, 14.072], [8.916, 7.855, 10.682], [5.731, 6.596, 14.069], [5.41, 5.978, 15.596], [0.946, 1.65, 8.629], [9.397, 7.098, 9.287], [2.76, 8.645, 8.398], [6.011, 1.24, 9.872], [2.726, 3.716, 14.121], [8.089, 6.135, 5.76], [7.242, 4.876, 6.407], [7.048, 8.449, 12.65], [3.531, 2.804, 10.001], [2.819, 0.479, 15.156], [6.336, 0.711, 5.505], [2.815, 6.445, 10.92], [3.83, 5.657, 15.725], [6.229, 2.314, 7.544], [8.801, 4.349, 19.61], [2.091, 2.42, 13.407], [0.662, 1.818, 7.018], [0.393, 9.435, 6.411], [3.767, 2.085, 8.478], [6.037, 2.273, 5.946], [2.039, 2.406, 6.442], [8.977, 3.139, 8.215], [6.831, 1.205, 8.544], [0.432, 10.357, 11.674], [0.237, 0.528, 6.112], [6.647, 10.227, 7.924], [4.456, 2.57, 5.806], [3.451, 2.866, 7.061], [8.012, 9.791, 12.696], [1.895, 8.942, 5.969], [9.057, 6.385, 11.458], [9.952, 2.892, 6.933], [6.951, 3.549, 5.435], [3.434, 4.455, 7.343], [9.718, 8.455, 5.817], [8.378, 7.651, 6.352], [4.31, 4.24, 10.274], [1.969, 3.202, 10.303], [3.227, 8.516, 6.824], [7.39, 0.406, 11.751], [7.855, 6.041, 12.458], [1.5, -0.076, 12.897], [3.613, 6.975, 6.496], [1.552, -0.369, 17.936], [5.424, 6.506, 11.429], [6.135, 9.835, 6.426], [9.082, 5.648, 9.998], [0.512, 7.299, 9.262], [0.054, 6.162, 12.182], [0.296, 9.447, 8.024], [5.799, 5.492, 6.801], [6.468, 6.922, 12.673], [1.203, 9.442, 10.543], [1.035, -0.424, 23.943], [4.869, 8.33, 23.464], [8.656, 6.271, 21.654], [-0.334, -0.42, 25.416], [0.74, 6.576, 21.793], [8.872, 1.326, 25.044], [1.034, 6.576, 23.942], [8.872, 8.325, 25.046], [4.249, 3.644, 17.398], [3.046, 8.306, 19.753], [8.724, 0.645, 16.75], [3.401, 4.807, 19.823], [4.915, 6.579, 25.422], [4.684, 4.832, 21.311], [7.726, -0.424, 25.472], [2.071, 6.504, 20.044], [2.146, 1.326, 23.66], [9.996, 4.703, 21.383], [6.013, 9.244, 15.673], [7.099, 9.648, 17.914], [-0.333, 6.579, 25.417], [7.726, 3.077, 25.471], [3.619, 8.325, 25.047], [6.283, 6.576, 23.948], [5.817, 6.902, 16.851], [10.119, 4.832, 23.459], [1.765, 9.926, 19.99], [7.394, 1.327, 23.66], [6.557, 3.045, 18.631], [0.685, 9.974, 21.789], [4.921, 1.751, 17.961], [1.034, 3.076, 23.943], [4.469, 8.441, 21.308], [7.726, 6.576, 25.473], [4.915, -0.422, 25.421], [7.395, 4.827, 23.659], [3.414, 8.224, 16.619], [4.611, 1.337, 21.267], [7.397, 8.326, 23.66], [4.915, 3.078, 25.422], [3.618, 4.826, 25.048], [0.369, 1.279, 14.929], [0.794, 3.066, 21.828], [3.619, 1.325, 25.049], [7.158, 9.941, 19.977], [3.549, 6.578, 21.543], [10.12, 8.331, 23.46], [4.868, 4.831, 23.465], [5.567, 8.553, 19.627], [-0.334, 3.078, 25.415], [2.474, 3.077, 25.471], [8.762, 10.004, 21.28], [4.279, 3.444, 14.3], [9.849, 1.292, 21.353], [6.115, 3.053, 21.507], [6.284, -0.425, 23.949], [5.981, -0.452, 21.779], [8.293, 1.484, 19.877], [0.527, 8.246, 19.828], [2.474, -0.424, 25.471], [5.239, 8.662, 17.573], [10.119, 1.331, 23.458], [2.148, 8.327, 23.656], [3.552, 3.094, 21.658], [8.871, 4.826, 25.045], [6.283, 3.077, 23.948], [4.868, 1.332, 23.464], [2.058, 3.109, 20.114], [3.37, -0.272, 21.341], [2.473, 6.576, 25.47], [9.788, 8.204, 21.358], [2.146, 4.827, 23.658], [6.424, 3.101, 12.016], [7.54, 3.209, 20.059], [4.234, -0.041, 17.468], [9.549, 2.052, 15.978], [6.136, 2.98, 14.715], [10.023, 3.056, 17.234], [0.851, 4.824, 19.95], [0.815, 1.335, 19.982], [5.373, 0.974, 13.346], [3.478, 1.769, 19.493], [1.097, 8.93, 15.501], [1.872, 4.023, 15.473], [2.751, 4.591, 17.071], [8.754, 3.06, 21.738], [2.234, 6.076, 17.932], [2.348, 9.618, 16.414], [5.772, 0.904, 19.65], [6.073, 6.912, 21.834], [5.945, 1.842, 16.183], [1.862, 6.613, 12.536], [6.321, 4.616, 15.684], [9.601, 9.676, 12.292], [6.538, 5.232, 20.217], [5.808, 1.537, 11.756], [8.561, 8.196, 15.996], [1.839, 3.415, 18.034], [7.704, 9.634, 15.986], [7.965, 7.906, 20.113], [8.064, 10.297, 14.26], [2.423, 4.93, 13.036]]}, "run_times": ["melt and quench of 2 cells with the learned potential PET-MAD, 64 runs (174 atoms): 2,649 to 7,517 s each on 4 vCPUs (AMD EPYC, Intel Xeon).", "r²SCAN relaxation, 128 runs (174 atoms): 119 to 996 s each on 16 vCPUs (AMD EPYC, Intel Xeon).", "HSE06 single point, 4 runs (174 atoms): 611 to 1,104 s each on 16 vCPUs (AMD EPYC, Intel Xeon)."]}